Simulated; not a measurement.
{"material": "GaN with Zn on 16.7% of the cation sites and Ti on 16.7% of the cation sites, as a (0001) film at 0% biaxial strain", "series": ["GaN with 8 X on cation sites and 8 Ti on cation sites, in a cell of 48 formula units, as a film at 0% strain: the element X changes", "GaN with n Zn on cation sites and n Ti on cation sites, in a cell of 48 formula units, as a film at 0% strain: the number n changes", "GaN with 8 Zn on cation sites and 8 X on cation sites, in a cell of 48 formula units, as a film at 0% strain: the element X changes", "GaN with 8 Zn on cation sites and 8 Ti on cation sites, in a cell of 48 formula units, as a film: the strain changes"], "method": "Plane-wave PAW DFT in our DFT code, with static nuclei, in a neutral periodic cell of 48 formula units, Ga32Zn8Ti8N48. Structures were searched with the learned potential PET-MAD, which also proposed the steps, and relaxed on r²SCAN+rVV10's forces at the k-point (¼, ¼, ¼). Values in r²SCAN, PBEsol and LDA are each relaxed again in that functional, on its own lattice, and HSE06's are single points on the r²SCAN+rVV10 structures. Energies, gaps and charges are taken on four k-points that include Γ, after a search for lower electronic states, which also tries spin in the main method, and in the others if the gap is narrow. A gap is between the last filled and the first empty level there, a defect's included. The smooth cutoff is centred at 570 eV, or 510 eV in HSE06. The film is a bulk cell with no surfaces, whose plane is held at this strain from the same composition's stress-free wurtzite phase (positive is tensile). Its height is free. The cations are in one fixed quasi-random arrangement. Coordinations are Hoppe's effective ones, with their weighted bond lengths. The dopants' and vacancies' sites aren't searched again in the reversed state, so it can differ in energy. Uniform reversal is a climbing elastic band on which the columns of atoms along c are held in step. The atoms are otherwise free. A barrier is its top over the starting state. That top wasn't tested for a second unstable direction, so a lower way may lie beside it. The polarisation is half the charge that a reversal moves along c, by Berry phases. Those phases, and the images' and the reversed state's energies, are at (¼, ¼, ¼). The steepest slope is the field along c at which the band's own path would run downhill throughout. Nothing is relaxed in a field, so it only estimates the intrinsic coercive field. Real films switch by nuclei and moving walls, at lower fields. The free path holds no atoms, and its barrier depends on the cell's size. It was searched with PET-MAD, on which its way between the saddles rests. The other methods have only the saddle that is highest in the main one.", "known_errors": ["The checks against measurements give mean differences, for r²SCAN+rVV10 unless another method is named. Our marks were set beforehand. A value's is in brackets, and changes between compositions or stresses have to be within 50% of their size, with 80% going the right way.", "The polarisation, against the remanent one of AlScN, AlBN, AlYN, AlGdN, GaScN and ZnMgO films: 7% off on 15 values (mark 10%); the changes are 37% off; 6 of 6 go the right way. This met our marks.", "The steepest slope of a uniform reversal's energy against its polarisation, in stress-free cells, against alloy films' coercive fields: 4.0 times as large on 9 values (mark 50%). This missed our marks. In clamped AlScN it's 6 times. Films switch by nuclei and moving walls.", "That slope's relative changes, against those of coercive fields: the changes are 39% off; 12 of 14 go the right way. This met our marks.", "Barriers have no measured values. Other dopants weren't checked, nor the effects of vacancies.", "VASP's r²SCAN+rVV10 differs by 1% on 6 barriers (of 228 meV per formula unit on average).", "In undoped crystals, on 24 barriers (of 409 meV per formula unit on average), the differences from the RPA are 3% for r²SCAN+rVV10, 4% for r²SCAN, 8% for PBEsol, 4% for LDA and 2% for HSE06.", "The free path is searched twice, the second time harder, and the lower sound one is kept. ", "Our DFT code warns that the Berry phases' mesh is coarse, but 2×2×4 k-points changed 7 polarisations by 0.2% at most.", "Another quasi-random arrangement of the dopants changed 12 uniform barriers by 4% on average, and 19 meV per formula unit at most."], "starting_state": {"r²SCAN+rVV10": {"a_A": 3.209, "c_A": 5.182, "c_over_a": 1.615, "mean_u": 0.3787, "least_and_most_buckling_of_a_column_A": [0.56, 0.68], "volume_per_cation_site_A3": 23.11, "by_element": {"Ga": {"coordination": 3.9, "bond_A": 1.944, "bader_charge_e": 1.66}, "Zn": {"coordination": 3.9, "bond_A": 2.022, "bader_charge_e": 1.12}, "Ti": {"coordination": 3.9, "bond_A": 1.924, "bader_charge_e": 2.04}, "N": {"coordination": 3.9, "bond_A": 1.952, "bader_charge_e": -1.64}}, "mean_stress_in_the_plane_GPa": 0.0}, "gap_eV": {"r²SCAN+rVV10": 1.57, "HSE06": 2.47}}, "uniform_reversal": {"by the layered hexagonal structure": {"motion": "Each buckled layer flattens, and buckles the other way.", "barrier_meV_per_formula_unit": {"r²SCAN+rVV10": 409.2, "r²SCAN": 407.9, "PBEsol": 385.3, "LDA": 402.5, "HSE06": 418.6}, "polarisation_uC_per_cm2": {"r²SCAN+rVV10": 130.1, "r²SCAN": 129.6, "PBEsol": 130.0, "LDA": 132.6}, "steepest_slope_as_a_field_there_and_back_MV_per_cm": {"r²SCAN+rVV10": [32.3, 32.1], "r²SCAN": [32.4, 32.0], "PBEsol": [30.5, 30.2], "LDA": [32.2, 31.9]}, "reversed_state's_energy_meV_per_formula_unit": {"r²SCAN+rVV10": -0.3, "r²SCAN": -0.2, "PBEsol": -0.6, "LDA": -0.7}, "r²SCAN+rVV10": {"anions'_mean_travel_against_the_cations_A": 1.258, "effective_charge_of_an_anion_over_that_travel_e": -2.98, "images": {"charge_switched_uC_per_cm2": [0.0, 5.8, 19.3, 40.7, 66.6, 96.1, 129.5, 160.2, 190.2, 218.1, 240.7, 254.5, 260.3], "energy_meV_per_formula_unit": [0.0, 13.2, 59.4, 150.7, 267.7, 367.7, 409.3, 374.4, 278.0, 154.5, 58.8, 13.0, -0.3], "largest_force_left_eV_per_A": 0.07}}, "top": {"r²SCAN+rVV10": {"a_A": 3.209, "c_A": 4.912, "c_over_a": 1.531, "mean_u": 0.5002, "least_and_most_buckling_of_a_column_A": [-0.01, 0.01], "volume_per_cation_site_A3": 21.91, "by_element": {"Ga": {"coordination": 3.1, "bond_A": 1.857, "bader_charge_e": 1.69}, "Zn": {"coordination": 3.1, "bond_A": 1.911, "bader_charge_e": 1.13}, "Ti": {"coordination": 3.7, "bond_A": 1.9, "bader_charge_e": 2.04}, "N": {"coordination": 3.2, "bond_A": 1.873, "bader_charge_e": -1.66}}, "mean_stress_in_the_plane_GPa": -19.3}, "gap_eV": {"r²SCAN+rVV10": 1.42, "HSE06": 2.3}}}}, "lowest_free_path_found": {"search": "PET-MAD relaxed 10 paths, towards 1 reversed state. The one that was kept, by its r²SCAN+rVV10 top, began as the route by the layered hexagonal structure, taken as a moving front. It has 18 high summits in PET-MAD, of which r²SCAN+rVV10 refined 1.", "barrier_meV_per_formula_unit": {"r²SCAN+rVV10": 99.1, "r²SCAN": 93.6, "PBEsol": 92.0, "LDA": 98.3, "HSE06": 90.8}, "r²SCAN+rVV10": {"barrier_eV_per_cell": 4.76, "barrier_over_the_lowest_uniform_one": 0.24, "columns_at_the_top": {"under a fifth of the way": 9, "on their way": 2, "over four fifths of the way": 13}}, "top": {"r²SCAN+rVV10": {"a_A": 3.209, "c_A": 5.265, "c_over_a": 1.64, "mean_u": 0.5239, "least_and_most_buckling_of_a_column_A": [-0.72, 0.73], "volume_per_cation_site_A3": 23.48, "by_element": {"Ga": {"coordination": 3.9, "bond_A": 1.937, "bader_charge_e": 1.67}, "Zn": {"coordination": 3.8, "bond_A": 2.006, "bader_charge_e": 1.12}, "Ti": {"coordination": 4.0, "bond_A": 1.926, "bader_charge_e": 2.04}, "N": {"coordination": 3.9, "bond_A": 1.945, "bader_charge_e": -1.64}}, "mean_stress_in_the_plane_GPa": -1.8}, "gap_eV": {"r²SCAN+rVV10": 1.33, "HSE06": 2.27}}}, "changes": {"from": "GaN with Zn on 16.7% of the cation sites and Ti on 16.7% of the cation sites, stress-free", "the barrier to uniform reversal by the layered hexagonal structure, in meV per formula unit": {"r²SCAN+rVV10": 103.8, "r²SCAN": 93.3, "PBEsol": 98.4, "LDA": 108.4, "HSE06": 106.0, "methods_agree_on_the_sign": "yes"}, "the barrier on the lowest free path found, in meV per formula unit": {"r²SCAN+rVV10": -6.2, "r²SCAN": -6.0, "PBEsol": -5.7, "LDA": -6.1, "HSE06": -5.4, "methods_agree_on_the_sign": "yes"}, "the polarisation that reverses by the layered hexagonal structure, in μC/cm²": {"r²SCAN+rVV10": 0.0, "r²SCAN": 0.0, "PBEsol": 0.0, "LDA": 0.0, "methods_agree_on_the_sign": "too close to tell"}}, "r²SCAN+rVV10_structure_at_the_top_by_the_layered_hexagonal_structure": {"cell_A": [[9.628, 0.0, 0.0], [0.0, 11.118, 0.0], [0.0, 0.0, 9.824]], "fractional_positions": {"Ga": "0.0013 0.0041 0.9714; 0.1705 0.2494 0.9750; 0.0019 0.1645 0.2189; 0.9933 0.9998 0.4668; 0.1659 0.2488 0.4626; 0.0025 0.1676 0.7187; 0.1642 0.4148 0.7157; 0.9976 0.6740 0.2154; 0.1686 0.9193 0.2191; 0.9985 0.5005 0.4589; 0.9947 0.6647 0.7226; 0.1658 0.9230 0.7209; 0.3342 0.1642 0.2312; 0.4964 0.4114 0.2215; 0.4995 0.2475 0.4860; 0.3345 0.5030 0.9583; 0.5045 0.7471 0.9572; 0.4984 0.9207 0.2023; 0.5080 0.7543 0.4871; 0.5026 0.9201 0.7371; 0.8341 0.2474 0.9635; 0.6620 0.1647 0.2154; 0.6654 0.9979 0.4662; 0.8315 0.2475 0.4742; 0.6663 0.1632 0.7247; 0.8364 0.4150 0.7195; 0.6637 0.4972 0.9549; 0.8302 0.9203 0.1940; 0.6682 0.4992 0.4857; 0.8292 0.7549 0.4698; 0.6742 0.6685 0.7266; 0.8318 0.9194 0.7444", "Zn": "0.1686 0.4165 0.2201; 0.3330 0.0006 0.9603; 0.3360 0.9991 0.4792; 0.3310 0.1634 0.7044; 0.4982 0.4160 0.7205; 0.3398 0.6669 0.7190; 0.6639 0.0007 0.9721; 0.8300 0.7501 0.9662", "Ti": "0.0029 0.5000 0.9815; 0.1710 0.7513 0.9450; 0.1661 0.7522 0.4945; 0.4955 0.2484 0.9524; 0.3344 0.6681 0.2279; 0.3348 0.4994 0.4799; 0.8311 0.4129 0.2175; 0.6671 0.6654 0.2158", "N": "0.0003 0.9981 0.2148; 0.1658 0.2481 0.2189; 0.9983 0.1664 0.4658; 0.1619 0.4183 0.4748; 0.9983 0.0020 0.7236; 0.1635 0.2519 0.7187; 0.0017 0.1704 0.9720; 0.1703 0.4188 0.9609; 0.9968 0.5066 0.1979; 0.1649 0.7516 0.2210; 0.9982 0.6659 0.4705; 0.1580 0.9121 0.4742; 0.9978 0.4998 0.7418; 0.1635 0.7500 0.7187; 0.0056 0.6671 0.9670; 0.1607 0.9109 0.9655; 0.3314 0.9985 0.2196; 0.4991 0.2486 0.2018; 0.3342 0.1720 0.4551; 0.5033 0.4148 0.4617; 0.3343 0.9937 0.7197; 0.5024 0.2475 0.7392; 0.3341 0.1691 0.9820; 0.4960 0.4203 0.9799; 0.3367 0.5032 0.2449; 0.5028 0.7508 0.2193; 0.3378 0.6715 0.4517; 0.5030 0.9132 0.4631; 0.3282 0.5001 0.6922; 0.5096 0.7500 0.7264; 0.3363 0.6660 0.9939; 0.4999 0.9093 0.9761; 0.6663 0.0003 0.2317; 0.8322 0.2468 0.2187; 0.6652 0.1680 0.4706; 0.8342 0.4161 0.4494; 0.6685 0.9991 0.7065; 0.8332 0.2510 0.7194; 0.6675 0.1707 0.9696; 0.8310 0.4154 0.9888; 0.6652 0.4945 0.2214; 0.8318 0.7538 0.2294; 0.6667 0.6624 0.4496; 0.8325 0.9175 0.4679; 0.6737 0.5024 0.7197; 0.8352 0.7531 0.7080; 0.6653 0.6593 0.9934; 0.8377 0.9190 0.9700"}}, "run_times": ["one route's r²SCAN+rVV10 relaxations and elastic bands in our DFT code, with starts and steps from PET-MAD (96 atoms): 816 s on 8 vCPUs (AMD EPYC 9755).", "a search for paths with PET-MAD, and its r²SCAN+rVV10 saddles in our DFT code, 2 runs (96 atoms): 2,926 to 5,165 s each on 16 vCPUs (AMD EPYC 9755, Intel Xeon 6975P-C).", "r²SCAN+rVV10 single points in our DFT code, with a search for lower electronic states and Bader charges (96 atoms): 766 s on 8 vCPUs (AMD EPYC 9755).", "the phases, bands and saddle relaxed again in r²SCAN, in our DFT code, with steps from PET-MAD (96 atoms): 721 s on 8 vCPUs (AMD EPYC 9755).", "r²SCAN single points in our DFT code, with a search for lower electronic states (96 atoms): 301 s on 8 vCPUs (AMD EPYC 9755).", "the phases, bands and saddle relaxed again in PBEsol, in our DFT code, with steps from PET-MAD (96 atoms): 489 s on 8 vCPUs (AMD EPYC 9755).", "PBEsol single points in our DFT code, with a search for lower electronic states (96 atoms): 107 s on 8 vCPUs (AMD EPYC 9755).", "the phases, bands and saddle relaxed again in LDA, in our DFT code, with steps from PET-MAD (96 atoms): 609 s on 8 vCPUs (AMD EPYC 9755).", "LDA single points in our DFT code, with a search for lower electronic states (96 atoms): 86 s on 8 vCPUs (AMD EPYC 9755).", "HSE06 single points in our DFT code, with a search for lower electronic states (96 atoms): 33 s on one H100.", "r²SCAN+rVV10 single points in our DFT code, with a search for lower electronic states and Berry phases (96 atoms): 591 s on 8 vCPUs (AMD EPYC 9755).", "r²SCAN single points in our DFT code, with a search for lower electronic states and Berry phases (96 atoms): 629 s on 8 vCPUs (AMD EPYC 9755).", "PBEsol single points in our DFT code, with a search for lower electronic states and Berry phases (96 atoms): 156 s on 8 vCPUs (AMD EPYC 9755).", "LDA single points in our DFT code, with a search for lower electronic states and Berry phases (96 atoms): 147 s on 8 vCPUs (AMD EPYC 9755)."]}